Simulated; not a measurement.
{"formula": "Na2CeMnS4", "space_group": "Imma", "property": "magnetic ground state among collinear orders", "method": {"name": "r²SCAN", "program": "dft", "known_error": "On insulators without a U in our tests, it told rightly whether a magnet has a net moment or is an antiferromagnet in 124 of 135, missed measured ordered moments by 0.4 μB on average, and gave an order to 9 of 22 that really have none. Its competing phases and elements may have used any of our builds. Put on one zero, their energies agreed within 0.13 meV per atom in nine of ten, but about one magnetic run in fifty ended in another state."}, "notes": ["The moments are spins alone, and a site's is that within a sphere whose radius is about 0.4 of its atom's shortest bond.", "r²SCAN leaves the 4f electron of trivalent Ce at the Fermi level, which can make an insulator a metal. A partly filled 4f shell has several states in r²SCAN, and a calculation can end in one that is up to 0.1 eV per atom above the lowest."], "caution": "Some of these results are doubtful; see the notes after them.", "values": {"magnetic_order": "antiferromagnetic", "kind_of_order_is_decided_in_this_method": true, "net_moment_μB_per_formula_unit": 0.0, "site_moments_μB": {"Mn": [4.37, -4.37]}, "list_of_orders": [{"order": "the ground state's order (spins opposed in all of the Mn–Mn pairs at 3.86 Å and none at 6.84 Å)", "energy_meV_per_magnetic_atom": -1.3}, {"order": "spins opposed in none of the Mn–Mn pairs at 3.86 Å and all at 6.84 Å", "energy_meV_per_magnetic_atom": -0.4}, {"order": "spins opposed in none of the Mn–Mn pairs at 3.86 Å and half at 6.84 Å", "energy_meV_per_magnetic_atom": -0.2}, {"order": "parallel spins", "energy_meV_per_magnetic_atom": 0}]}, "structure": {"cell": {"a": 7.72, "b": 8.07, "c": 11.03}, "sites": [["Na", "4a", 0, 0, 0], ["Na", "4c", 0.25, 0.25, 0.25], ["Ce", "4b", 0, 0, 0.5], ["Mn", "4d", 0.25, 0.25, 0.75], ["S", "8h", 0, 0.0281, 0.7437], ["S", "8i", 0.2404, 0.25, 0.507]], "relaxed_in": "r²SCAN", "starting_structure": "a calculated one from the Alexandria database"}, "ground_state": {"method": "r²SCAN", "program": "dft", "energy_above_hull_meV_per_atom": 33}, "notes_on_the_results": {"notes": ["By their coarse meshes of k-points, the list's energies can be several meV off.", "Spins are opposed in all of the Mn–Mn pairs at 3.86 Å. The spins form alternating (100) layers, 3.9 Å apart.", "This is the lowest state found from seven collinear starts. The list's distances and energies, per Mn, are from rougher runs with fewer k-points, on the structure relaxed from parallel spins. With the two compared states relaxed and with the full k-points, this state lies 1.7 meV per Mn below parallel spins. The list leaves out further states, from +0.7 up.", "Without a U, the gap in r²SCAN of a compound with moments on an open d shell can be several times too narrow.", "Its Ce comes out tetravalent, with no moment, which is doubtful in a compound without N, O, F or Cl: in our tests Ce was trivalent in all 30 such compounds that had a gap and a measured structure, though most of their formulas ask for that. So the real crystal, if it exists, may have moments on Ce, and then a narrower gap or none, whatever the method's usual error."]}}